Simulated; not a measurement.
{"formula": "Ba6RhPd3", "space_group": "P2_1/c", "property": "Bader charges", "method": {"name": "r²SCAN, with Bader's analysis of the density", "program": "our DFT code", "known_error": "In our tests on over 100 crystals, our DFT code's and VASP's mean charges of an element differed by 0.01 e in the median, and by about 0.3 e at most, in perchlorates, where our DFT code's match a calculation with all the electrons."}, "notes": ["A Bader charge is not an oxidation state: in a salt it's usually smaller, and in an alloy it also counts how the atoms share the space.", "Our own script averages the atoms' charges, and gives any maximum of the density on a bond between two like atoms of a non-metal or metalloid to those atoms.", "Electrons between the atoms, as in an electride, count as an atom's unless the density has a maximum there."], "values": {"mean_charges_e": {"Ba": 1.05, "Rh": -1.71, "Pd": -1.52}, "mean_basin_volumes_Å3": {"Ba": 33.6, "Rh": 38.6, "Pd": 43.0}}, "structure": {"cell": {"a": 7.752, "b": 8.383, "c": 13.672, "beta": 123.72}, "sites": [["Ba", "4e", 0.0932, 0.0666, 0.2446], ["Ba", "4e", 0.2453, 0.6857, 0.0758], ["Ba", "4e", 0.3878, 0.1746, 0.0687], ["Rh", "2a", 0, 0, 0], ["Pd", "2d", 0.5, 0, 0.5], ["Pd", "4e", 0.2919, 0.0989, 0.7546]], "relaxed_in": "r²SCAN", "starting_structure": "a calculated one from the Alexandria database"}, "ground_state": {"method": "r²SCAN", "program": "our DFT code", "energy_above_hull_meV_per_atom": 52, "magnetic_order": "none"}, "run_times": {"this_property": ["Our DFT code, r²SCAN single point with Bader charges (20 atoms, 126 k-points): 48 s on 16 vCPUs (Intel Xeon)."]}}